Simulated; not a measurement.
{"formula": "Ba2NdCu3O6", "space_group": "P4/mmm", "property": "magnetic ground state among collinear orders", "method": {"name": "r²SCAN", "program": "our DFT code", "known_error": "On oxides and halides that come out as metals without a U in our tests, it told rightly whether a magnet has a net moment or is an antiferromagnet in 25 of 44, and gave moments to 32 of 38 that have no magnetic order. Its competing phases and elements may have used one too. Put on one zero, their energies agreed within 0.13 meV per atom in nine of ten, but about one magnetic run in fifty ended in another state."}, "notes": ["The moments are spins alone, and a site's is that within a sphere whose radius is about 0.4 of its atom's shortest bond.", "A label such as Cu2 counts that element's sites, in the structure's order.", "Nd is calculated as trivalent, with its 4f electrons held in the core, so their moment and levels are left out. Its PAW file is pslibrary's, regenerated with an added f projector that was set by agreement with VASP.", "Without a U, r²SCAN can turn an insulating oxide or halide with moments into a metal.", "r²SCAN can give a metal moments that are too large, or that the real one lacks, and can choose the wrong order."], "caution": "Some of these results are doubtful; see the notes after them.", "structure": {"cell": {"a": 3.889, "c": 11.931}, "sites": [["Ba", "2g", 0, 0, 0.3091], ["Nd", "1a", 0, 0, 0], ["Cu", "1d", 0.5, 0.5, 0.5], ["Cu", "2h", 0.5, 0.5, 0.1441], ["O", "2h", 0.5, 0.5, 0.3495], ["O", "4i", 0, 0.5, 0.1288]], "relaxed_in": "r²SCAN", "starting_structure": "a calculated one from the Materials Project"}, "values": {"magnetic_order_without_4f_moments": "antiferromagnetic", "kind_of_order_is_decided_in_this_method": true, "net_moment_without_4f_moments_μB_per_formula_unit": 0.0, "site_moments_without_4f_moments_μB": {"Cu2": [0.5, -0.5]}, "list_of_orders": [{"order": "the ground state's order (spins opposed in all of the Cu2–Cu2 pairs at 3.42 Å, all at 3.88 Å and all at 8.56 Å)", "energy_meV_per_magnetic_atom": -56}, {"order": "spins opposed in all of the Cu2–Cu2 pairs at 3.42 Å, all at 3.88 Å and none at 8.56 Å", "energy_meV_per_magnetic_atom": -56}, {"order": "spins opposed in none of the Cu2–Cu2 pairs at 3.42 Å, all at 3.88 Å and all at 8.56 Å", "energy_meV_per_magnetic_atom": -54}, {"order": "spins opposed in none of the Cu2–Cu2 pairs at 3.42 Å, all at 3.88 Å and none at 8.56 Å", "energy_meV_per_magnetic_atom": -54}, {"order": "parallel spins (0.1 μB on Cu)", "energy_meV_per_magnetic_atom": 0}]}, "ground_state": {"method": "r²SCAN", "program": "our DFT code", "energy_above_hull_meV_per_atom": 0}, "notes_on_the_results": {"notes": ["By their coarse meshes of k-points, the list's energies can be several meV off.", "Spins are opposed in all of the Cu2–Cu2 pairs at 3.44 Å and in all at 3.89 Å. The spins form (112) layers 1.1 to 1.4 Å apart, two up and two down. The pairs that O bridges at over 140° are Cu–O–Cu at 3.89 Å (169°), all opposed.", "This is the lowest state found from 11 collinear starts. The list's distances and energies, per magnetic atom, are from rougher runs with fewer k-points, on the structure relaxed from parallel spins. With the two compared states relaxed and with the full k-points, this state lies 61 meV per magnetic atom below the state without moments. The atoms that count as magnetic here are 2/3 of the Cu."]}}